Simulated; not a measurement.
{"formula": "Nb4Sn2C", "space_group": "Pbam", "property": "plasma frequency and Fermi velocity", "method": {"name": "r²SCAN", "program": "The DFT code and BoltzTraP2 26.3.1", "known_error": "In our tests on 28 metals, its plasma frequencies missed the measured ones by 13% in the median and were mostly too high, most of all in the magnets Fe and FeSn, at 1.7 and 2.6 times the measured."}, "notes": ["BoltzTraP2 interpolated the bands from 370 irreducible k-points. The sums over the Fermi surface are at 300 K, without spin–orbit coupling. The plasma frequency is Drude's, unscreened. All electrons are taken to have one mean free path λ, which isn't calculated. Correlations that make electrons heavier are left out."], "values": {"plasma_frequency_eV": 2.74, "rms_fermi_velocity_1e5_m_per_s": 3.28, "resistivity_times_mean_free_path_1e-16_ohm_m2": 23.5, "lowest_plasma_frequency_eV": 2.3, "highest_plasma_frequency_eV": 3.0, "resistivity_times_mean_free_path_along_best_axis_1e-16_ohm_m2": 19.4, "resistivity_times_mean_free_path_along_worst_axis_1e-16_ohm_m2": 30.2}, "structure": {"cell": {"a": 7.298, "b": 10.293, "c": 3.318}, "sites": [["Nb", "4g", 0.1658, 0.0793, 0], ["Nb", "4h", 0.1277, 0.8099, 0.5], ["Sn", "4g", 0.0663, 0.366, 0], ["C", "2b", 0, 0, 0.5]], "relaxed_in": "r²SCAN", "starting_structure": "a calculated one from the Alexandria database"}, "ground_state": {"method": "r²SCAN", "program": "dft", "energy_above_hull_meV_per_atom": 47, "magnetic_order": "none"}, "notes_on_the_results": {"notes": ["The plasma frequency is 3.00 eV along c, 2.86 along b and 2.30 along a, with a root mean square of 2.74. On their own k-mesh, these sums have 0.47 states per eV and atom at the Fermi level.", "The resistivity times λ is 19.4 × 10⁻¹⁶ Ω m² along c, 23.4 along b and 30.2 along a, with a harmonic mean of 23.5."]}, "run_times": {"this_property": ["r²SCAN single point with band energies, 5 runs (14 atoms, 192 k-points): from 9 s (bands at 66 k-points) to 39 s (bands at 320 k-points) on 16 vCPUs, summing to 1.7 min.", "BoltzTraP2, band interpolation and Boltzmann transport, 3 runs (14 atoms, 10 bands): from 3 s (66 irreducible k-points) to 4 s (370 irreducible k-points) on 4 vCPUs (Intel Xeon), summing to 11 s.", "Together these used 28 vCPU-minutes."]}}